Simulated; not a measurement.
{"formula": "BaAuScTe3", "space_group": "P2_1/m", "property": "band gap", "method": {"name": "HSE06, without phonons or spin–orbit coupling, but for the values that name the coupling", "program": "dft", "known_error": "In our tests on 27 semiconductors to which it gave under 1 eV, HSE06 missed the measured gap by 0.2 eV on average."}, "notes": ["The change that spin–orbit coupling makes to the gap is from HSE06 made self-consistent with it.", "In our tests on 16 gaps under 4 eV, HSE06 with the coupling was 0.2 eV narrower than measured on average, and it can be 1 eV narrower in an ionic crystal.", "Coordinates of k are in the reciprocal axes of the conventional cell.", "The remaining notes are on the crystal's structure and ground state.", "The ground state's two gaps alone don't show whether spin–orbit coupling has inverted the bands."], "values": {"band_gap_eV": 0.69, "gap_type": "indirect", "valence_top_at": "Γ", "conduction_bottom_at": "zone-boundary point k = (0, 0, 0.5)", "least_direct_gap_eV": 0.84, "least_direct_gap_at": "Γ", "band_gap_with_spin_orbit_eV": 0.54, "least_direct_gap_with_spin_orbit_eV": 0.7}, "structure": {"cell": {"a": 8.697, "b": 4.363, "c": 10.063, "beta": 105.86}, "sites": [["Ba", "2e", 0.2103, 0.25, 0.267], ["Au", "2e", 0.0779, 0.25, 0.5899], ["Sc", "2e", 0.6809, 0.25, 0.1584], ["Te", "2e", 0.1013, 0.25, 0.8709], ["Te", "2e", 0.5528, 0.25, 0.8548], ["Te", "2e", 0.7305, 0.25, 0.4548]], "relaxed_in": "r²SCAN+rVV10", "starting_structure": "a calculated one from the Alexandria database"}, "ground_state": {"method": "r²SCAN+rVV10", "program": "dft", "energy_above_hull_meV_per_atom": 18, "band_gap_eV": 0.31, "band_gap_with_spin_orbit_eV": 0.2, "magnetic_order": "none"}, "run_times": {"this_property": ["HSE06 single point with band energies, 3 runs (12 atoms): from 15 s (12 k-points, bands at 3 k-points) to 40 s (48 k-points, bands at 2 k-points) on 16 vCPUs (AMD EPYC), summing to 81 s.", "HSE06+SOC single point (12 atoms, 30 k-points): 3.0 min on 16 vCPUs (AMD EPYC).", "HSE06+SOC single point with band energies (12 atoms, 30 k-points, bands at 7 k-points): 2.6 min on 32 vCPUs (AMD EPYC).", "Together these used 2.5 vCPU-hours."]}}